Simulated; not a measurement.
{"formula": "C6H8ClNO", "space_group": "P2_1/c", "property": "refractive index and optical absorption", "method": {"name": "r²SCAN+rVV10 by independent particles, moved to HSE06's gap, without excitons, local fields, phonons or spin–orbit coupling", "program": "dft", "known_error": "In our tests on three crystals of molecules or rare-gas atoms the refractive index was 6 to 9% too high, partly because their relaxed cells are denser than the measured ones."}, "notes": ["Local fields, which are strong in a molecule or a molecular ion, would lower the index most along its bonds, and can halve the birefringence, though they hardly changed a carbonate's.", "The onsets rest on HSE06's gap, which is too narrow in such crystals, and leave out excitons, which lower a real edge and so take back much of that error, or reverse it. In our two tests, that gap lay 0.3 and 0.4 eV above the measured edge of absorption.", "Coordinates of k are in the reciprocal axes of the conventional cell.", "The remaining notes are on the crystal's structure and ground state.", "In a crystal of molecules, the gap in r²SCAN+rVV10 was typically 35 to 45% narrower than by G₀W₀ in our tests."], "structure": {"cell": {"a": 6.8, "b": 8.109, "c": 12.509, "beta": 110.66}, "sites": [["C", "4e", 0.1396, 0.1711, 0.4942], ["C", "4e", 0.1487, 0.4005, 0.3563], ["C", "4e", 0.18, 0.1555, 0.9659], ["C", "4e", 0.197, 0.5626, 0.3407], ["C", "4e", 0.2758, 0.6687, 0.434], ["C", "4e", 0.3052, 0.6078, 0.5412], ["H", "4e", -0.0228, 0.138, 0.4429], ["H", "4e", 0.0931, 0.1833, 0.7845], ["H", "4e", 0.1778, 0.6057, 0.2557], ["H", "4e", 0.2414, 0.0895, 0.4664], ["H", "4e", 0.2846, 0.0913, 0.1363], ["H", "4e", 0.3091, 0.0967, 0.6459], ["H", "4e", 0.3166, 0.7047, 0.9233], ["H", "4e", 0.3704, 0.679, 0.6192], ["O", "4e", 0.172, 0.3473, 0.1107], ["N", "4e", 0.2555, 0.05, 0.0533], ["Cl", "4e", 0.4254, 0.0406, 0.3155]], "relaxed_in": "r²SCAN+rVV10", "starting_structure": "a measured one from the Crystallography Open Database"}, "values": {"refractive_index_at_long_wavelengths": 1.73, "electronic_permittivity": 3.01, "refractive_index_at_589_nm": 1.77, "refractive_index_at_589_nm_by_polarisation": {"at 6° from a": 1.61, "nearly perpendicular to the ab plane": 1.84, "along b": 1.86}, "birefringence_at_long_wavelengths": 0.221, "birefringence_at_589_nm": 0.248, "abbe_number": 27, "onset_of_direct_absorption_at_1_per_μm_eV": 4.35, "onset_above_band_gap_eV": 0.0, "onset_of_direct_absorption_at_10_per_μm_eV": 4.66, "direct_absorption_at_589_nm_per_μm": 0, "efficiency_of_an_ideal_solar_cell_0.5_μm_thick_by_direct_absorption_percent": 0.0}, "ground_state": {"method": "r²SCAN+rVV10", "program": "dft", "energy_above_hull_meV_per_atom": 200, "magnetic_order": "none"}, "notes_on_the_results": {"notes": ["Every transition is moved up by 0.95 eV, which makes the least direct gap 4.35 eV, as in HSE06. That is also its band gap.", "The transition across r²SCAN+rVV10's least direct gap, at a point near k = (0.08, 0, −0.37), is weak: its Kane energy 2|p|²/m is 0.07 eV, as a mean over polarisations. That is summed over the 2 transitions within about 0.03 eV of the lowest. The first transition at that point whose mean Kane energy is 1 eV or more lies 0.98 eV higher.", "The polarisations' onsets lie close together: their spread, from where one reaches 1 per μm to where all do, is 0.07 eV.", "Up to 11 eV, the mean ε₂, smoothed by 0.1 eV, has peaks of 0.89 at 4.7 eV, 4.4 at 5.6 eV, 4.5 at 6.6 eV and 2.7 at 7.4 eV.", "The remaining notes are on the crystal's structure and ground state.", "Another structure of this formula, a measured one (COD 7207517) in space group P2_1/c too, made of separate Cl and C₆H₈ON groups whose atoms are bonded differently, lies 37 meV per atom below the crystal."]}, "run_times": {"this_property": ["HSE06 single point with band energies (68 atoms, 12 k-points, bands at 8 k-points): 59 s on 16 vCPUs (Intel Xeon).", "r²SCAN+rVV10 single point with independent-particle optics (68 atoms, 30 k-points, 260 bands, k·p interpolation between the k-points): 72 s on 16 vCPUs (Intel Xeon).", "r²SCAN+rVV10 single point with independent-particle optics (68 atoms, 30 k-points, 1 k-point for the optics, 94 empty bands): 35 s on 16 vCPUs (Intel Xeon).", "Together these used 44 vCPU-minutes."]}}